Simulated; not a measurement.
{"formula": "CsTiVF6", "space_group": "Imma", "property": "electric field gradients and quadrupole couplings", "method": {"name": "r²SCAN+U (U = 1.4 eV on Ti and 1 eV on V)", "program": "dft", "known_error": "In our tests on 74 crystals, none a known magnet or with a U, 83 quadrupole couplings lay typically 10% from the measured ones, but small ones can be far off, and in four salts with nearly degenerate d orbitals Fe's Mössbauer splittings were mostly 1.6 to 3 times too large."}, "notes": ["The gradients are for atoms at rest. Vzz is the tensor's principal value of largest size. A coupling is the size of eQVzz/h, for the isotope's tabulated quadrupole moment Q (Stone, IAEA, INDC(NDS)-0833, 2021). A site's number counts its element's sites in the structure's order.", "The gradients are those of the magnetic state, whose order, uneven filling of the orbitals or slight distortion can give a site a gradient or an asymmetry that the structure's symmetry forbids. Where it makes a site's atoms differ, the largest is given. An NQR line leaves out the hyperfine field of that order, which would split it.", "The remaining notes are on the crystal's structure and ground state.", "In our tests on five chlorides and bromides, the gap in r²SCAN with a U was up to 1.5 eV too narrow. We have tested no fluoride, whose gap may be several eV too narrow.", "r²SCAN+U can choose the wrong magnetic order, or give one to a crystal that really has none."], "caution": "Some of these results are doubtful; see the notes after them.", "structure": {"cell": {"a": 7.531, "b": 7.512, "c": 10.497}, "sites": [["Cs", "4e", 0, 0.25, 0.6194], ["Ti", "4a", 0, 0, 0], ["V", "4c", 0.25, 0.25, 0.25], ["F", "4e", 0, 0.25, 0.3281], ["F", "4e", 0, 0.25, 0.9304], ["F", "16j", 0.1906, 0.0474, 0.1223]], "relaxed_in": "r²SCAN+U (U = 1.4 eV on Ti and 1 eV on V)", "starting_structure": "a calculated one from the Alexandria database"}, "values": {"sites": {"Cs": {"Vzz_1e21_V_per_m2": -1.79, "asymmetry": 0.6, "isotope": "133Cs", "quadrupole_coupling_size_MHz": 0.148, "highest_NQR_line_MHz": 0.031}, "Ti": {"Vzz_1e21_V_per_m2": -6.58, "asymmetry": 0.99, "isotope": "49Ti", "quadrupole_coupling_size_MHz": 39.3, "highest_NQR_line_MHz": 7.53}, "V": {"Vzz_1e21_V_per_m2": -2.27, "asymmetry": 0.42, "Vzz_axis": "towards a neighbouring F", "isotope": "51V", "quadrupole_coupling_size_MHz": 2.86, "highest_NQR_line_MHz": 0.601}, "F1": {"Vzz_1e21_V_per_m2": 5.43, "asymmetry": 0.56}, "F2": {"Vzz_1e21_V_per_m2": 5.86, "asymmetry": 0.12}, "F3": {"Vzz_1e21_V_per_m2": 5.31, "asymmetry": 0.28}}}, "ground_state": {"method": "r²SCAN+U", "program": "dft", "energy_above_hull_meV_per_atom": 0, "magnetic_order": "ferromagnetic"}, "notes_on_the_results": {"notes": ["By Löwdin's projections, V's d orbitals hold 3.47 electrons, and dxy + dx²−y² − (dxz + dyz)/2 − dz² is −0.03, with z along the axis of Vzz. These counts move charge from anions to cations, so they compare only between sites with like neighbours, and to about 0.03 electron. A positive imbalance makes Vzz more positive, but uneven p orbitals, which aren't counted, often outweigh it.", "Where the asymmetry is near 1, Vzz's sign and axis say little.", "The remaining notes are on the crystal's structure and ground state.", "The electrons with a U may settle in several states, and this is the lowest that a search found in this cell."]}, "run_times": {"this_property": ["r²SCAN+U single point with electric field gradients (18 atoms, 192 k-points, spin-polarised): 38 s on 16 vCPUs (Intel Xeon).", "r²SCAN+U single point (18 atoms, 192 k-points, spin-polarised): 58 s on 16 vCPUs (Intel Xeon).", "Together these used 26 vCPU-minutes."]}}